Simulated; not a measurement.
{"formula": "Sc4Rh2PtZn", "space_group": "R-3m", "property": "Bader charges", "method": {"name": "r²SCAN, with Bader's analysis of the density", "program": "our DFT code", "known_error": "In our tests on over 100 crystals, our DFT code's and VASP's mean charges of an element differed by 0.01 e in the median, and by about 0.3 e at most, in perchlorates, where our DFT code's match a calculation with all the electrons."}, "notes": ["A Bader charge is not an oxidation state: in a salt it's usually smaller, and in an alloy it also counts how the atoms share the space.", "Our own script averages the atoms' charges, and gives any maximum of the density on a bond between two like atoms of a non-metal or metalloid to those atoms.", "Electrons between the atoms, as in an electride, count as an atom's unless the density has a maximum there.", "The values leave out spin–orbit coupling."], "structure": {"cell": {"a": 4.596, "c": 22.649}, "sites": [["Sc", "6c", 0, 0, 0.1238], ["Sc", "6c", 0, 0, 0.3742], ["Rh", "6c", 0, 0, 0.2496], ["Pt", "3a", 0, 0, 0], ["Zn", "3b", 0, 0, 0.5]], "relaxed_in": "r²SCAN", "starting_structure": "a calculated one from the Alexandria database"}, "values": {"mean_charges_e": {"Sc": 1.58, "Rh": -1.75, "Pt": -1.96, "Zn": -0.86}, "mean_basin_volumes_Å3": {"Sc": 10.5, "Rh": 25.1, "Pt": 26.1, "Zn": 19.7}}, "ground_state": {"method": "r²SCAN", "program": "our DFT code", "energy_above_hull_meV_per_atom": 29, "magnetic_order": "none"}, "run_times": {"this_property": ["Our DFT code, r²SCAN single point with Bader charges (8 atoms, 864 k-points): 25 s on 4 vCPUs (AMD EPYC)."]}}